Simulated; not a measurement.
{"formula": "Sn3As2Te6", "space_group": "P-3", "property": "optical response and colour of a metal", "method": {"name": "r²SCAN+rVV10", "program": "dft", "known_error": "In our tests on 21 metals, its reflectance near 633 nm missed the measured one by 4 percentage points in the median, but by 19 to 28 in copper, TiN and AuAl₂, and in an earlier test by 38 in VN."}, "notes": ["The spectrum is that of independent particles, without local fields or spin–orbit coupling. The free electrons' damping isn't calculated, but taken as 0.1 eV. The transitions between bands are smeared by 0.1 eV, and their lifetimes, which would smooth peaks and dips, are left out.", "A reflectance is a flat surface's at normal incidence, and the colour is that of its mirror reflection in daylight. They and ε are means over polarisations. The film is free-standing and has that mean ε, and the sunlight is AM1.5G. The sphere is far smaller than the wavelength, and a value for a range is a mean over photon energy."], "caution": "Some of these results are doubtful; see the notes after them.", "structure": {"cell": {"a": 7.722, "c": 7.027}, "sites": [["Sn", "1a", 0, 0, 0], ["Sn", "2d", "1/3", "2/3", 0.4104], ["As", "2d", "1/3", "2/3", 0.9313], ["Te", "6g", 0.0688, 0.3519, 0.7325]], "relaxed_in": "r²SCAN+rVV10", "starting_structure": "a calculated one from the Alexandria database"}, "values": {"unscreened_plasma_energy_of_free_electrons_eV": null, "polarisation_of_plasmon_and_onset": "none, as they are those of the mean ε", "lowest_plasmon_eV": null, "interband_onset_eV": 0.36, "reflectance_percent": {"450 nm": 54, "550 nm": 51, "633 nm": 49, "650 nm": 49}, "permittivity_at_633_nm": {"ε1": 14, "ε2": 20}, "interband_ε2": {"0.5 eV": 4.7, "0.75 eV": 6.6, "1 eV": 16, "1.25 eV": 15, "1.5 eV": 21, "2 eV": 20, "3 eV": 20, "5 eV": 7.3}, "colour_CIELAB": {"L*": 77, "a*": -1, "b*": -3, "C*": 3}, "sunlight_absorbed_by_an_opaque_piece_percent": 50, "daylight_through_a_10_nm_film_percent": 19, "width_of_hyperbolic_range_eV": 0.0, "absorption_of_a_small_sphere_in_water_um2_per_um3": {"400 to 700 nm": 9.5, "700 to 1350 nm": 2.8}, "mean_interband_ε2_from_800_to_2500_nm": 13}, "ground_state": {"method": "r²SCAN+rVV10", "program": "dft", "energy_above_hull_meV_per_atom": 105, "magnetic_order": "none"}, "notes_on_the_results": {"notes": ["In this method it is a semimetal, whose few free carriers depend on how the Fermi level is smeared. Their plasma energy comes out about 0.9 eV (0.9 across c and 0.8 along c), which is too rough to count as a value, and the plasmon gets none either.", "Up to 8 eV, the mean ε₂ of the transitions between bands has a local peak of 25 at 2.5 eV. It first reaches 1 at 0.36 eV.", "The absorption of a small sphere of it in water has no strong, clear peak between 0.5 and 5 eV, but rises to 75 μm² per μm³ by 5 eV. The sphere's plasmon needs ε₁ near −3.5 and a small ε₂.", "From 2.78 eV to 2.99 eV, ε₁ is negative for one polarisation and positive for another. But to count as hyperbolic it has to be larger in size than ε₂ in both, and no such range is 0.05 eV wide. Within that stretch it comes nearest at 2.85 eV, where ε is 2.1 + 20i across c and −3.1 + 28i along c.", "The remaining notes are on the crystal's structure and ground state.", "Another structure of this formula, one built by analogy with a form of Ge₃As₂Te₆, in space group R-3m, lies 71 meV per atom below the crystal."]}, "run_times": {"this_property": ["r²SCAN+rVV10 single point with independent-particle optics (11 atoms, 180 k-points, 45-point k-mesh for the optics, 181 bands, k·p interpolation between the k-points): 33 s on 16 vCPUs (AMD EPYC)."]}}